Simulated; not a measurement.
{"formula": "Ga2Se3", "space_group": "Imm2", "property": "band gap under pressure", "method": {"name": "r²SCAN+rVV10, from cells of slightly less and more volume with the shape and atoms relaxed, at 0 K", "program": "dft", "known_error": "In our tests of r²SCAN on nine mostly stiff crystals without moments, the gap's dE/d ln V was on average 1.0 eV from the measured one and its dE/dP 7 meV per GPa, though a soft crystal's error per GPa can be many times that."}, "caution": "The crystal's structure or ground state is in some doubt; see the notes after the results.", "structure": {"cell": {"a": 3.834, "b": 11.57, "c": 5.556}, "sites": [["Ga", "4d", 0, 0.1599, 0], ["Se", "2a", 0, 0, 0.2563], ["Se", "4d", 0, 0.3412, 0.2237]], "relaxed_in": "r²SCAN+rVV10", "starting_structure": "a calculated one from the Materials Project"}, "values": {"gap_slope_with_pressure_meV_per_GPa": 47.7, "gap_slope_with_log_volume_eV": -1.77, "least_direct_gap_slope_with_log_volume_eV": -1.6, "hydrostatic_bulk_modulus_GPa": 37.0}, "measured": ["Measured on Ga2Se3 (Cc): bulk modulus 51 GPa (powder, high-pressure X-ray diffraction)."], "ground_state": {"method": "r²SCAN+rVV10", "program": "dft", "energy_above_hull_meV_per_atom": 7, "band_gap_eV": 1.07, "magnetic_order": "none"}, "notes_on_the_results": {"notes": ["With 2% less and more volume (steps of 0.02 in ln V), and the shape and atoms relaxed, the pressure changes by +0.79 and −0.69 GPa, which is a bulk modulus of 37.0 GPa. Each 1% of volume changes a by 0.25%, b by 0.30% and c by 0.45%.", "The r²SCAN+rVV10 gap changes by +37 meV when squeezed and by −33 meV when stretched, so dE/d ln V is −1.77 eV and dE/dP is 47.7 meV per GPa.", "The least direct gap changes by +34 meV when squeezed and by −30 meV when stretched, so its dE/d ln V is −1.60 eV and its dE/dP is 43.2 meV per GPa.", "The remaining notes are on the crystal's structure and ground state.", "The crystal lies 7 meV per atom above another structure of this formula, a measured one (COD 2020137) in space group Cc.", "At its size, the gap in r²SCAN+rVV10 is typically 20 to 40% too narrow, by our tests, and can be under half the real one."]}, "run_times": {"this_property": ["r²SCAN+rVV10 relaxation in a fixed cell, 8 runs (5 atoms, 320 k-points): from 8 s (1 step) to 15 s (4 steps) on 16 vCPUs (AMD EPYC), summing to 95 s.", "r²SCAN+rVV10 single point with band energies, 3 runs (5 atoms, 64 k-points): from 9 s (bands at 45 k-points) to 14 s (bands at 58 k-points) on 4 vCPUs (AMD EPYC), summing to 36 s.", "Together these used 28 vCPU-minutes."]}}